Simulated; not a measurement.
{"formula": "RbVO(PO4)", "space_group": "P2_12_12_1", "property": "surface energy and band edges", "of": {"face": "(0 0 1)", "termination": "O, with 2 O at 0.38 Å beneath it as cut"}, "method": {"name": "r²SCAN+U (U = 1 eV on V) on a slab", "program": "dft", "known_error": "Magnets with a gap are untested, and on ten faces of other crystals ionisation energies were on average 0.8 eV too low in r²SCAN and 0.4 eV off in HSE06, and up to 1.7 and 1.1 too low. No slab in those tests had a U."}, "notes": ["The slab was started in the crystal's magnetic order, and no other was tried at the face.", "The band edges are the crystal's own, and leave out the face's states in the gap.", "The moments are sizes, for each element's outermost atoms, however deep those lie. Each is within a sphere whose radius is about 0.4 of its atom's shortest bond, so a change in that bond at the face changes the value by that alone.", "The cut breaks 6.6 Rb–O (2.94 to 3.56 Å), 3.3 P–O (1.54 Å) and 3.3 V–O (1.59 Å) bonds per nm², for the two new faces together.", "The slab is bare and stoichiometric. A learned potential (PET-OMat) chose its cut and starting positions, from which r²SCAN+U relaxed it, with its middle held. A reconstruction may have been missed.", "The remaining notes are on the crystal's structure and ground state.", "A real form can lie above another if it is made at high pressure or temperature. DFT can also misrank two forms, as r²SCAN puts rutile above anatase, and hcp Co above bcc.", "r²SCAN+U can choose the wrong magnetic order, or give one to a crystal that really has none.", "A U can give moments to a compound with one d electron that really has none, as it does the metal SrVO₃, and VO₂, whose ions really pair."], "caution": "Some of these results are doubtful; see the notes after them.", "structure": {"cell": {"a": 7.622, "b": 7.925, "c": 8.335}, "sites": [["Rb", "4a", 0.1204, 0.045, 0.2725], ["V", "4a", 0.1119, 0.4625, 0.621], ["P", "4a", 0.1249, 0.3197, 0.9036], ["O", "4a", 0.0203, 0.93, 0.6752], ["O", "4a", 0.0619, 0.1405, 0.9352], ["O", "4a", 0.0682, 0.3318, 0.4811], ["O", "4a", 0.1886, 0.3933, 0.0639], ["O", "4a", 0.232, 0.669, 0.272]], "relaxed_in": "r²SCAN+U (U = 1 eV on V)", "starting_structure": "a measured one from the Crystallography Open Database", "slab": {"atoms": 96, "thickness_A": 25.0, "surface_cell": {"a": 7.62, "b": 7.93, "gamma": 90.0}}}, "values": {"surface_energy_J_per_m2": 0.73, "ionisation_energy_eV": 6.6, "electron_affinity_eV": 3.89, "gap_at_face_eV": 1.62, "filled_surface_states_above_valence_top_eV": 0.11, "empty_surface_states_below_conduction_bottom_eV": 0.98, "tensile_surface_stress_averaged_over_directions_N_per_m": -0.2, "outer_atoms_move_out_from_slab_middle_A": {"O": 0.77}, "moment_within_spheres_of_topmost_atoms_μB": {"V": 0.67}, "their_moment_within_spheres_in_the_crystal_μB": {"V": 0.71}}, "ground_state": {"method": "r²SCAN+U", "program": "dft", "energy_above_hull_meV_per_atom": 22, "magnetic_order": "ferromagnetic", "kind_of_order_is_decided_in_this_method": false}, "notes_on_the_results": {"notes": ["Relaxing forms new P–O bonds of 1.46 Å in place of severed ones.", "It moves O atoms by up to 2.9 Å, so the values are of a face that has rearranged, and may no longer end as it was cut.", "A calculation of the band edges in HSE06 failed.", "In the slab's middle, the orbitals that have a U started from the crystal's own filling. Near its faces they went on from a thinner slab's, which had started from that too. The free atoms were slightly shaken. Some or all of the outer V ions ended in another filling than the crystal's. The outer ions' other fillings weren't searched, and one may lie lower.", "Another cut of this face, which the learned potential puts about as low or lower, wasn't calculated to the end or failed a check.", "The remaining notes are on the crystal's structure and ground state.", "The crystal lies 22 meV per atom above another structure of this formula, one built by analogy with a form of RbTiPO₅, in space group Pna2_1.", "The magnetic order is undecided, since the lowest states are too close to rank with confidence.", "The gap depends on the order: in r²SCAN+U and on the same k-points, another state, with opposed spins and no net moment, has a gap that is 0.08 eV wider."]}, "run_times": {"this_property": ["The learned potential PET-OMat, first guess at the structure, which DFT may not use (32 atoms): 10 s on 4 vCPUs (Intel Xeon).", "The learned potential PET-OMat, screening and relaxations of candidate slabs, 5 runs: from 1.9 min (at most 96 atoms, 1 face) to 9.9 min (at most 96 atoms, 12 faces) on 16 vCPUs (Intel Xeon), summing to 21 min.", "r²SCAN+U relaxation in a fixed cell, 10 runs (spin-polarised): from 53 s (32 atoms, 36 k-points, 6 steps) to 7.8 min (96 atoms, 6 k-points, cell with vacuum, 9 steps) on 16 vCPUs (Intel Xeon), summing to 36 min.", "r²SCAN+U single point, 13 runs (spin-polarised): from 19 s (32 atoms, 3×3×3 k-mesh) to 2.9 min (96 atoms, 9 k-points, cell with vacuum) on 16 vCPUs (Intel Xeon), summing to 19 min.", "r²SCAN+U single point with band energies, 4 runs (spin-polarised): from 22 s (32 atoms, 3×3×3 k-mesh, bands at 1 k-point) to 6.8 min (96 atoms, 9 k-points, bands at 20 k-points, cell with vacuum) on 16 vCPUs, summing to 16 min.", "HSE06 single point with band energies (32 atoms, 3×3×3 k-mesh, bands at 1 k-point, spin-polarised): 92 s on 16 vCPUs (Intel Xeon).", "HSE06 single point, unfinished, 3 runs (64 atoms, 4 k-points, spin-polarised, cell with vacuum): 5.0 to 13 h each on 16 vCPUs (Intel Xeon), summing to 24 h.", "Together these used 405 vCPU-hours.", "These runs were for 4 cuts of its faces together."]}}